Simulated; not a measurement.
{"formula": "Tl2RhBr6", "space_group": "Fm-3m", "property": "band gap", "method": {"name": "HSE06, without phonons or spin–orbit coupling", "program": "The DFT code, with its own PAW data", "known_error": "In our one test on a magnet of a 4d or 5d metal HSE06's gap was about 2 eV wider than the measured one, and in 44 magnetic insulators of 3d metals it missed by 0.7 eV on average."}, "notes": ["Spin–orbit coupling, which is left out, may narrow or close this gap.", "In our tests on 202 insulators with thallium, it took 0.15 eV off the gap in the median, and up to 1.0.", "HSE06 with spin–orbit coupling isn't set up here for magnets.", "An atomic sphere holds only a third to three quarters of a 4d or 5d ion's spin.", "The remaining notes are on the crystal's structure and ground state.", "Without a U, r²SCAN+rVV10 can turn an insulating oxide or halide with moments into a metal.", "The magnetic orders were compared without spin–orbit coupling, which is strong on Rh, and can change which is lowest.", "r²SCAN+rVV10 can give a metal moments that are too large, or that the real one lacks, and can choose the wrong order."], "caution": "The crystal's structure or ground state is in some doubt; see the notes after the results.", "structure": {"cell": {"a": 10.082}, "sites": [["Tl", "8c", 0.25, 0.25, 0.25], ["Rh", "4a", 0, 0, 0], ["Br", "24e", 0.2443, 0, 0]], "relaxed_in": "r²SCAN+rVV10", "starting_structure": "a calculated one from the Alexandria database"}, "values": {"band_gap_eV": 0.19, "gap_type": null, "least_direct_gap_eV": null, "band_gap_with_spin_orbit_eV": null, "sizes_of_the_largest_moments_within_atomic_spheres_μB": {"Rh": 0.69}}, "ground_state": {"method": "r²SCAN+rVV10", "program": "dft", "energy_above_hull_meV_per_atom": 39, "band_gap_eV": 0.0, "band_gap_with_spin_orbit_eV": 0.0, "magnetic_order": "ferromagnetic"}, "notes_on_the_results": {"notes": ["By itself the majority spin has a gap of 1.84 eV, and the minority spin one of 0.19.", "The band edges were sought over the whole zone, but the least direct gap wasn't.", "HSE06's state is the lowest that the DFT code found in a search among other orbitals, spin states and valences, in the ground state's cell and magnetic order.", "It lies 18 meV per atom below the state that HSE06 reaches without a search, which has no gap.", "Its electrons have less symmetry than the structure, which wasn't relaxed in that state.", "A distortion would probably widen the gap.", "The search can miss a lower state, and doesn't try orders of the charges or orbitals that need a larger cell.", "The gap is from a k-mesh of 64 points, and is 1% narrower on one of 216.", "The remaining notes are on the crystal's structure and ground state.", "The Rh ions lie on a symmetry axis and, by a rough count from the net moment, may have their d level partly filled. Uniform strains that split it led to no clearly lower state, but no run started from a Jahn–Teller distortion that alternates from ion to ion. So r²SCAN+rVV10 could have missed a gap that needs such a distortion, or an order of the orbitals or charges."]}, "run_times": {"this_property": ["HSE06 single point (9 atoms, 4×4×4 k-mesh, spin-polarised): 57 s on 16 vCPUs (Intel Xeon).", "HSE06 search for a lower state of the electrons (9 atoms, 4×4×4 k-mesh, spin-polarised): 10 min on 16 vCPUs (Intel Xeon).", "HSE06 single point with a search for the band edges (9 atoms, 4×4×4 k-mesh, spin-polarised): 33 s on 16 vCPUs (Intel Xeon).", "HSE06 single point with a search for the band edges, on a denser k-mesh (9 atoms, 6×6×6 k-mesh, spin-polarised): 94 s on 16 vCPUs (Intel Xeon).", "Together these used 3.6 vCPU-hours."]}}